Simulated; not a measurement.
{"formula": "Ac4O4Se3", "space_group": "Amm2", "property": "spin–orbit splittings at the band edges", "method": {"name": "r²SCAN with spin–orbit coupling", "program": "dft", "known_error": "In our tests on 11 semiconductors with no atom heavier than tellurium, r²SCAN's split-off energies were typically 5% under the measured ones (in Carrier and Wei, arXiv:cond-mat/0403409), while its gaps are usually too narrow, and its spin splittings have had only one test against measurement (Sakano et al., arXiv:1205.3005)."}, "notes": ["The bands, and so the gap, were made self-consistent with spin–orbit coupling, with no atom moved.", "Coordinates of k are in the reciprocal axes of the conventional cell.", "The remaining notes are on the crystal's structure and ground state.", "The gap in r²SCAN is typically 20 to 30% too narrow, by our tests."], "values": {"r²SCAN_gap_without_the_coupling_eV": 1.87, "r²SCAN_gap_with_the_coupling_eV": 1.84, "valence_top_at": "near k = (0.5, 0.31, 1)", "conduction_bottom_at": "near k = (0.5, 0.01, 0)", "valence_spin_splitting_meV": 22, "conduction_spin_splitting_meV": 2, "conduction_spin_splitting_coefficient_α_eV_Å": 0.17}, "structure": {"cell": {"a": 8.783, "b": 4.253, "c": 13.781}, "sites": [["Ac", "2a", 0, 0, 0], ["Ac", "2b", 0.5, 0, 0.0173], ["Ac", "4c", 0.2367, 0, 0.6874], ["O", "2a", 0, 0, 0.5881], ["O", "2b", 0.5, 0, 0.6147], ["O", "4c", 0.2435, 0, 0.0911], ["Se", "2a", 0, 0, 0.312], ["Se", "4c", 0.3576, 0, 0.3576]], "relaxed_in": "r²SCAN", "starting_structure": "a guess, made by putting other elements into another crystal's structure, and relaxing or resizing it with learned potentials"}, "ground_state": {"method": "r²SCAN", "program": "dft", "energy_above_hull_meV_per_atom": 0, "magnetic_order": "none"}, "notes_on_the_results": {"notes": ["Without the coupling, neither edge is a threefold level that lies clear of the other bands, so no split-off energy is given.", "Spins at the valence edge: the band's two branches lie 22 meV apart, with their spins along [1 0 0]. The edge is a valley away from the k-points at which time reversal makes them meet, so it has no linear coefficient. Of such points the band comes nearest to the edge at the zone-boundary point k = (0.5, 0, 0), 24 meV lower, near which its branches part by 2αk, with α of 0.48 eV Å along [1 0 0] and next to nothing across it.", "Spins at the conduction edge: the band's two branches lie 2.5 meV apart. The edge lies 0.015 Å⁻¹ from the zone-boundary point k = (0.5, 0, 0), where time reversal makes them meet, and under 1 meV lower than the band there. Near that point they part by 2αk, with a linear coefficient α of 0.17 eV Å along [1 0 0], 0.08 along [0 1 0], and next to nothing at right angles to both. The edge's offset is partly in a direction with less splitting, and parts the levels only as 0.007 Å⁻¹ would at the largest α. The spins circle round the point at right angles to k, in Rashba's pattern. Their component along any one axis makes up at most 82% of their squared length, with each direction of k weighted by its splitting squared. Rashba's pattern makes up 88% of the spins' squared length, with the same weights."]}, "run_times": {"this_property": ["r²SCAN+SOC single point with band energies (11 atoms, 40 k-points, with a search for the band edges over many further k-points): 7.0 min on 16 vCPUs (Intel Xeon)."]}}